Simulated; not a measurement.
{"material": "P6₃/mmc Cd(0001) on P6₃/mcm Nb₅N₆(0001)", "family": "joints between two conductors", "design": {"substrate": "Nb5N6", "film": "Cd", "fit": 1}, "method": "One abrupt interface between two stoichiometric slabs in vacuum, at 0 K, with the film strained to the substrate. Indices are on the axes of each space group's standard setting. Each crystal was relaxed beforehand in r²SCAN+rVV10 in VASP. The learned potential PET-MAD ranked its faces and endings, and with D3 chose the arrangement, and but for magnetic metals and some other magnets set the film's thinning and inner displacements and each slab's far face, which DFT holds as they are. r²SCAN+rVV10 in our DFT code (PAW, 480 eV, dipole correction) relaxed up to 6 Å on each side of the interface, and the same atoms of each slab alone, for up to three pairs of endings. The values are those of the pair with the highest work of separation less the cost of its two cuts, which is the potential's less what the bare slabs gain in DFT.", "check_against_measurements": {"summary": "The works were compared with published values for 30 pairs. The 6 pairs of solid elements, whose values rest on estimated surface energies, were 0.27 J/m² off (root mean square), but the 24 of a metal on a carbide, nitride or boride, mostly measured as liquid drops and then raised by 28% (the median by which the solid metals' calculated surface energies exceed their liquids' measured surface tensions), were 1.3 J/m² too high on average, and their differences hardly beat predicting none (1.15 against 1.26 J/m²). The work functions of 41 faces, nearly all of elements, were 0.31 eV off, and 0.11 eV too low on average. Works between other compounds, and the distance, are unchecked. About a fifth of the library was added after this comparison: most of its magnets, ordered alloys and semimetals, every crystal of over 24 atoms, and those with Pr, Nd or a noble gas.", "properties": {"work of separation": {"bar": "missed, with an error in a change of 1.18 J/m², against a bar of 0.45 and 1.44 for predicting no change", "least_change_taken_as_resolved": "1.45 J/m²"}, "contact potential": {"bar": "missed, with an error in a change of 0.41 eV, against a bar of 0.30 and 0.82 for predicting no change", "least_change_taken_as_resolved": "0.45 eV"}}}, "warnings": ["Nothing tests how far the two crystals would react in time, or whether this interface could be grown. Other faces, endings or oxygen contents can give very different values."], "substrate": {"formula": "Nb5N6", "space_group": "P6_3/mcm", "lattice_lengths_A": [5.2, 5.2, 10.387], "face": "(0001)", "cells_in_the_ending": 1, "outer_planes_before_relaxing": "Nb, N₃ at 1.3 Å, Nb₃ at 2.6 Å (the cut goes through a plane of Nb₂, and leaves it partly filled, with Nb)", "on_the_relaxed_bare_face": "each element's outermost atom lies at a depth of 0.0 Å for Nb and 0.9 Å for N", "bare_work_function_eV": 3.5}, "film": {"formula": "Cd", "space_group": "P6_3/mmc", "lattice_lengths_A": [2.981, 2.981, 5.549], "face": "(0001)", "cells_in_the_ending": 1, "outer_planes_before_relaxing": "Cd, Cd at 2.8 Å", "note": "The lattice lengths are the unstrained crystal's, and the bare levels the strained film's.", "bare_work_function_eV": 3.84}, "fit": "3 cells of Cd(0001) on 1 of Nb₅N₆(0001), with [01-10] along [11-20], in 23.4 Å² and 48 atoms; the film is strained by +0.7% and +0.7% in the plane and −1.9% along its normal", "values": {"work_of_separation_J_per_m2": 1.61, "shortest_distance_across_A": 2.91, "contact_potential_eV": 0.33}, "standard_errors": {}, "definitions": {"work_of_separation_J_per_m2": "The energy to part the interface into two relaxed slabs, with the film still strained.", "shortest_distance_across_A": "The shortest distance between an atom of the substrate and one of the film.", "contact_potential_eV": "The film's work function less the substrate's, on the bare faces that join."}, "search": ["the learned potential PET-MAD, with D3's dispersion, relaxed 32 placings, and has a work of separation of 1.77 J/m² for this one", "Nb₅N₆ ends, before relaxing and in one cell of its face, in Nb, N₃ at 1.3 Å, Nb₃ at 2.6 Å (the cut goes through a plane of Nb₂, and leaves it partly filled, with Nb)", "Cd ends, before relaxing and in one cell of its face, in Cd, Cd at 2.8 Å"], "other_endings": [], "bonding": "shortest distance across 2.91 Å (Cd–Nb, the film's atom first); contacts within 1.17 times their covalent radii and 0.7 Å of both atoms' shortest: Cd–Nb 12.8 per nm² at 2.91–3.17 Å", "structure": {"cell_A": [[5.2, 0.0, 0.0], [-2.6, 4.503, 0.0], [0.0, 0.0, 43.2]], "symbols": "Nb N N N Nb Nb Nb N N N Nb Nb N N N Nb Nb Nb N N N Nb Nb N N N Nb Nb Nb N N N Nb Cd Cd Cd Cd Cd Cd Cd Cd Cd Cd Cd Cd Cd Cd Cd", "substrate_atoms": 33, "positions_from_the_learned_potential_A": [[2.6, 1.5, 7.53], [4.28, 1.51, 8.43], [1.76, 2.94, 8.42], [1.77, 0.04, 8.43], [-1.72, 3.05, 9.78], [0.91, 4.46, 9.78], [0.82, 1.48, 9.78], [1.77, 0.01, 11.09], [4.31, 1.52, 11.09], [1.73, 2.96, 11.09], [0.0, 3.0, 12.36], [2.6, 1.5, 12.37], [3.43, 0.0, 13.64], [3.48, 2.97, 13.64], [0.88, 1.53, 13.64], [4.36, 1.46, 14.97], [1.69, 0.0, 14.97], [1.76, 3.04, 14.97], [3.48, 2.97, 16.3], [0.88, 1.53, 16.3], [3.43, 0.0, 16.3], [2.6, 1.5, 17.57], [-0.0, 3.0, 17.58], [4.3, 1.53, 18.84], [1.72, 2.96, 18.84], [1.77, 0.01, 18.84], [-1.72, 3.05, 20.16], [0.91, 4.46, 20.16], [0.81, 1.48, 20.16], [1.77, 0.06, 21.49], [4.25, 1.51, 21.5], [1.76, 2.93, 21.5], [2.6, 1.5, 22.48], [3.65, 1.46, 35.67], [1.92, 4.46, 32.89], [3.65, 1.46, 30.22], [1.95, 4.42, 27.5], [3.51, 1.48, 25.26], [1.05, 2.96, 35.67], [1.92, 1.46, 32.89], [1.05, 2.96, 30.22], [1.86, 1.46, 27.68], [0.82, 3.03, 24.54], [-1.55, 4.46, 35.67], [-0.68, 2.96, 32.89], [-1.55, 4.46, 30.22], [-0.65, 3.01, 27.51], [-1.78, 4.43, 24.52]], "relaxed_positions_A": [[2.6, 1.5, 7.53], [4.28, 1.51, 8.43], [1.76, 2.94, 8.42], [1.77, 0.04, 8.43], [-1.72, 3.05, 9.78], [0.91, 4.46, 9.78], [0.82, 1.48, 9.78], [1.77, 0.01, 11.09], [4.31, 1.52, 11.09], [1.73, 2.96, 11.09], [0.0, 3.0, 12.36], [2.6, 1.5, 12.37], [3.43, 0.0, 13.64], [3.48, 2.97, 13.64], [0.88, 1.53, 13.64], [4.36, 1.46, 14.97], [1.69, 0.0, 14.97], [1.76, 3.04, 14.97], [3.48, 2.97, 16.3], [0.88, 1.53, 16.3], [3.43, 0.0, 16.3], [2.6, 1.5, 17.6], [-0.0, 3.0, 17.55], [4.31, 1.52, 18.81], [1.73, 2.97, 18.81], [1.77, 0.01, 18.81], [-1.72, 3.05, 20.14], [0.91, 4.46, 20.14], [0.82, 1.48, 20.14], [1.78, 0.04, 21.46], [4.28, 1.51, 21.45], [1.76, 2.93, 21.48], [2.62, 1.49, 22.46], [3.57, 1.54, 35.68], [1.84, 4.54, 32.91], [3.57, 1.53, 30.23], [1.89, 4.52, 27.59], [3.49, 1.47, 25.24], [0.97, 3.04, 35.68], [1.84, 1.54, 32.91], [0.97, 3.04, 30.23], [1.82, 1.55, 27.67], [0.77, 2.99, 24.55], [-1.63, 4.54, 35.68], [-0.76, 3.04, 32.91], [-1.63, 4.54, 30.23], [-0.71, 3.1, 27.51], [-1.84, 4.42, 24.43]], "largest_force_eV_per_A": 0.064}, "run_times": ["structure search with the learned potential PET-MAD and D3 (48 atoms): 94 s on 16 vCPUs (Intel Xeon).", "r²SCAN+rVV10 relaxation of a slab in our DFT code, 2 runs (15 to 48 atoms): 14 to 96 s each on 16 vCPUs (AMD EPYC).", "r²SCAN+rVV10 single point of a slab in our DFT code, 2 runs (15 to 48 atoms): 22 to 214 s each on 16 vCPUs (AMD EPYC, Intel Xeon).", "r²SCAN+rVV10 relaxation of a slab in our DFT code (33 atoms): 166 s on 16 vCPUs (AMD EPYC).", "r²SCAN+rVV10 single point of a slab in our DFT code (33 atoms): 80 s on 16 vCPUs (AMD EPYC)."]}